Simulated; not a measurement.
{"formula": "RhSn4", "space_group": "I4_1/acd", "property": "relaxed structure and formation energy", "method": {"name": "r²SCAN", "program": "dft", "known_error": "On alloys and other crystals with few anions or none in our tests, it missed measured formation enthalpies by 0.05 eV per atom and volumes by 1.5% on average. Its competing phases and elements may have used one too. Put on one zero, their energies agreed within 0.13 meV per atom in nine of ten, but about one magnetic run in fifty ended in another state."}, "notes": ["A learned potential took the relaxation's first steps, and DFT finished it. No distortion of lower symmetry was looked for, except any that an order of spins or orbitals brings, so the crystal may be unstable against one.", "The values with spin–orbit coupling rest on a further run, with no atom moved. All the others leave it out.", "The hull is built from a list of measured and predicted phases of these elements, in the same method. Most of those were relaxed by a learned potential and then loosely by DFT, which in a few left the potential's cell as it was.", "In our tests the cohesive energies of 22 transition metals missed by 0.4 eV per atom on average, and a compound carries its elements' errors in proportion.", "The states at the Fermi level are averaged over about 0.1 eV.", "The formation energy is relative to fcc Rh and grey Sn.", "A real form can lie above another if it is made at high pressure or temperature. DFT can also misrank two forms, as r²SCAN puts rutile above anatase, and hcp Co above bcc.", "r²SCAN puts grey tin, the reference for Sn, about 0.1 eV per atom too far below white tin, the metal (against the real difference in Mehl et al., arXiv:2010.07168). So a metal's formation energy can be about 0.1 eV too high for each Sn atom, as our fit to measured intermetallics also finds, with a wide scatter. That changes its energy above the hull only where elemental Sn is a competing phase."], "values": {"formation_energy_eV_per_atom": -0.205, "energy_above_hull_meV_per_atom": 39, "cohesive_energy_eV_per_atom": 3.9, "band_gap_eV": 0.0, "states_at_fermi_level_per_eV_per_atom": 0.35, "unenhanced_sommerfeld_coefficient_mJ_per_K2_per_mol_of_atoms": 0.83, "density_g_per_cm3": 8.26, "volume_Å3_per_atom": 23.22, "magnetic_order": "none", "formation_energy_with_spin_orbit_eV_per_atom": -0.2, "band_gap_with_spin_orbit_eV": 0.0, "states_at_fermi_level_with_spin_orbit_per_eV_per_atom": 0.36, "dimensions_of_bonding": 3, "is_polar": false, "nearest_neighbours_Å": {"Rh–Sn": 2.75}, "neighbours": {"Rh": "8 Sn at 2.75 Å", "Sn": "2 Rh at 2.75 Å and 7 Sn (1 at 3.00, 2 at 3.20 and 4 at 3.29 Å)"}, "lowest_mixture_of_other_formulas": [{"formula": "RhSn2", "space_group": "Fm-3m", "share_of_atoms": 0.6, "formation_energy_eV_per_atom": -0.407, "structure_is_by_analogy": true}, {"formula": "Sn", "share_of_atoms": 0.4}], "energy_above_that_mixture_meV_per_atom": 39}, "structure": {"origin_choice": 2, "cell": {"a": 6.326, "c": 23.205}, "sites": [["Rh", "8b", 0, 0.25, 0.125], ["Sn", "32g", 0.1793, 0.0716, 0.4383]], "relaxed_in": "r²SCAN", "before_relaxation": {"source": "a calculated one from the Materials Project", "space_group": "I4_1/acd", "origin_choice": 2, "cell": {"a": 6.403, "c": 23.417}, "sites": [["Rh", "8b", 0, 0.25, 0.125], ["Sn", "32g", 0.1756, 0.0731, 0.4384]]}}, "notes_on_the_results": {"notes": ["Another structure of this formula, one from the Materials Project in space group P3_121, lies 14 meV per atom below the crystal. That structure has a formation energy of −0.220 eV per atom and 23.4 Å³ per atom, and is listed with 15 atoms in its primitive cell. On its own mesh of k-points, that structure's gap is zero in r²SCAN.", "The relaxed crystal is itself among the listed phases, one from the Materials Project, and the Materials Project or the COD lists a sample in its space group.", "No lower state came from starting with parallel or opposed spins."]}, "run_times": {"relaxation_and_ground_state": ["r²SCAN single point (20 atoms, 25 k-points, spin-polarised): 3 s on one H100 GPU.", "r²SCAN single point, 4 runs (20 atoms): from 23 s (243 k-points) to 79 s (64 k-points, spin-polarised, light settings) on 4 vCPUs, summing to 3.0 min.", "r²SCAN single point, 5 runs (light settings): from 5 s (20 atoms, 64 k-points) to 20 s (40 atoms, 32 k-points, spin-polarised) on 16 vCPUs, summing to 64 s.", "r²SCAN relaxation (20 atoms, 100 k-points, 3 steps): 25 s on 4 vCPUs (AMD EPYC 9R45).", "r²SCAN relaxation (20 atoms, 243 k-points, 5 steps): 54 s on 16 vCPUs (AMD EPYC).", "r²SCAN single point with band energies (20 atoms, 100 k-points, bands at 60 k-points): 3 s on one H100 GPU.", "r²SCAN single point with density of states (20 atoms, 75 k-points, 600-point k-mesh for the density of states): 2.0 min on 4 vCPUs (Intel Xeon).", "r²SCAN+SOC single point with density of states (20 atoms, 75 k-points, 600-point k-mesh for the density of states): 44 s on 16 vCPUs (AMD EPYC).", "Together these used 65 vCPU-minutes and 6 s of an H100."]}}